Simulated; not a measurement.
{"formula": "Co2TiGe", "space_group": "Fm-3m", "property": "surface energy and work function", "of": {"face": "(1 0 0)", "terminations": ["TiGe, with 2 Co at 1.45 Å beneath it as cut", "2 Co, with TiGe at 1.45 Å beneath it as cut"]}, "method": {"name": "r²SCAN on a slab", "program": "dft", "known_error": "In our r²SCAN tests on four faces of Fe and Ni, work functions were 0.25 to 1.0 eV too low, and Fe's mean surface energy matched measurement; other magnets' are untested."}, "notes": ["The slab was started in the crystal's magnetic order, and no other was tried at the face.", "The surface stress is rough: in our test on one face of a metal, it went from 0.8 to 1.9 N/m with the mesh and the thickness.", "The moments are sizes, for each element's outermost atoms, however deep those lie. Each is within a sphere whose radius is about 0.4 of its atom's shortest bond, so a change in that bond at the face changes the value by that alone.", "The cut breaks 23.8 Co–Ge (2.51 Å), 23.8 Co–Ti (2.51 Å), 11.9 Co–Co (2.90 Å) and 11.9 Ti–Ge (2.90 Å) bonds per nm², for the two new faces together.", "The slab's two sides differ, so its energy and stress are their means, and any pair of numbers is in the order of the terminations.", "The slab is bare and stoichiometric. A learned potential (PET-OMat) chose its cut and starting positions, from which r²SCAN relaxed it, with its middle held. A reconstruction may have been missed, and no other thickness was tried.", "The remaining notes are on the crystal's structure and ground state.", "r²SCAN can give a metal moments that are too large, or that the real one lacks, and can choose the wrong order."], "values": {"mean_surface_energy_J_per_m2": 2.55, "work_function_eV": [3.61, 4.11], "mean_tensile_surface_stress_averaged_over_directions_N_per_m": 3.6, "outer_atoms_move_out_from_slab_middle_A": [{"Ti": 0.01, "Ge": 0.03}, {"Co": -0.12}], "moment_within_spheres_of_topmost_atoms_μB": [{"Co": 1.3}, {"Co": 1.12}], "their_moment_within_spheres_in_the_crystal_μB": [{"Co": 1.2}, {"Co": 1.2}]}, "structure": {"cell": {"a": 5.804}, "sites": [["Co", "8c", 0.25, 0.25, 0.25], ["Ti", "4a", 0, 0, 0], ["Ge", "4b", 0.5, 0.5, 0.5]], "relaxed_in": "r²SCAN", "starting_structure": "a calculated one from the Materials Project", "slab": {"atoms": 16, "thickness_A": 11.6, "surface_cell": {"a": 4.1, "b": 4.1, "gamma": 90.0}}}, "ground_state": {"method": "r²SCAN", "program": "dft", "energy_above_hull_meV_per_atom": 0, "magnetic_order": "ferromagnetic"}, "notes_on_the_results": {"notes": ["Another cut of this face gives 2.68 J/m²."]}, "run_times": {"this_property": ["The learned potential PET-OMat, first guess at the structure, which DFT may not use (4 atoms): 10 s on 4 vCPUs (Intel Xeon).", "The learned potential PET-OMat, screening and relaxations of candidate slabs, 3 runs (at most 96 atoms): from 16 s (1 face) to 74 s (7 faces) on 16 vCPUs, summing to 1.9 min.", "r²SCAN relaxation in a fixed cell (20 atoms, 63 k-points, spin-polarised, cell with vacuum, 4 steps): 80 s on 4 vCPUs (AMD EPYC 9R45).", "r²SCAN relaxation in a fixed cell, 4 runs (spin-polarised, cell with vacuum): from 17 s (16 atoms, 81 k-points, 4 steps) to 1.9 min (32 atoms, 54 k-points, 7 steps) on 16 vCPUs, summing to 4.6 min.", "r²SCAN single point, 4 runs (spin-polarised): from 48 s (4 atoms, 3,920 k-points) to 5.3 min (20 atoms, 140 k-points, cell with vacuum) on 4 vCPUs (Intel Xeon), summing to 10 min.", "r²SCAN single point, 6 runs (spin-polarised): from 22 s (16 atoms, 196 k-points, cell with vacuum) to 90 s (32 atoms, 100 k-points, cell with vacuum) on 16 vCPUs, summing to 6.3 min.", "Together these used 4.2 vCPU-hours.", "These runs were for 5 cuts of its faces together."]}}